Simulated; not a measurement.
{"formula": "Li3Al2", "space_group": "R-3m", "property": "relaxed structure and ground state", "method": {"name": "BLYP", "program": "dft", "in_general": "The crystal is relaxed with density functional theory in a plane-wave PAW code, using BLYP, a GGA functional, with spin. DFT starts from a learned potential's guess (PET-MAD or PET-OMat) where that lies near the starting structure, and from the starting structure too where the guess goes far. A few collinear magnetic orders are tried wherever a moment survives, and the relaxation keeps the starting symmetry unless such an order lowers it. All this is at 0 K, for perfectly ordered crystals, without zero-point energy, spin–orbit coupling, a Hubbard U or long-range dispersion forces."}, "structure": {"cell": {"a": 4.493, "c": 14.235}, "sites": [["Li", "3a", 0, 0, 0], ["Li", "6c", 0, 0, 0.4024], ["Al", "6c", 0, 0, 0.1972]], "relaxed_in": "BLYP", "starting_structure": "a calculated one from the Materials Project", "before_relaxation": {"space_group": "R-3m", "cell": {"a": 4.434, "c": 14.119}, "sites": [["Li", "3a", 0, 0, 0], ["Li", "6c", 0, 0, 0.4022], ["Al", "6c", 0, 0, 0.1964]]}}, "values": {"volume_Å3_per_atom": 16.59, "density_g_per_cm3": 1.5, "formation_energy_eV_per_atom": -0.295, "band_gap_eV": 0.0, "magnetic_order": "none"}, "notes_on_the_results": {"notes": ["Relaxed Li₃Al₂: space group R-3m, 5 atoms in the primitive cell, 16.59 Å³ per atom, 1.50 g/cm³", "Neighbours: Li1 has 6 Li at 2.77 Å and 8 Al (2 at 2.81 and 6 at 3.24 Å). Li2 has 7 Al (3 at 2.76, 1 at 2.92 and 3 at 3.17 Å) and 7 Li (3 at 2.77, 1 at 2.78 and 3 at 3.25 Å). Al has 3 Al at 2.74 Å and 11 Li at 2.76 to 3.24 Å.", "Formation energy: −0.295 eV per atom, from bcc Li (space group Im-3m) and fcc Al (space group Fm-3m).", "Magnetism: no moments survive from a start with parallel spins.", "Band gap (BLYP): none, so it is a metal. The density of states at the Fermi level, averaged over about 0.1 eV, is 0.21 per eV per atom."]}, "run_times": {"this_calculation": ["BLYP single point, 4 runs (5 atoms): from 4 s (100 k-points, spin-polarised) to 5 s (432 k-points, spin-polarised, light settings) on 4 vCPUs, summing to 17 s.", "BLYP relaxation, 2 runs (5 atoms): 7 s (675 k-points, 6 steps) and 7 s (11×11×11 k-mesh, 4 steps) on 4 vCPUs.", "BLYP single point with band energies (5 atoms, 675 k-points, bands at 292 k-points): 6 s on 4 vCPUs (Intel Xeon).", "Together these used 2.5 vCPU-minutes."]}}